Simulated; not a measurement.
{"formula": "PbGd2I2", "space_group": "P-3m1", "property": "refractive index and optical absorption", "method": {"name": "r²SCAN+rVV10 by independent particles, moved to HSE06's gap, without excitons, local fields, phonons or spin–orbit coupling", "program": "dft", "known_error": "In our test on PbTe, whose gap spin–orbit coupling nearly closes, this method falsely made it a solar cell of 28% efficiency."}, "notes": ["Spin–orbit coupling, which is left out, may change the gap and this spectrum.", "The onsets share the error of HSE06's gap. In our tests on ten halides of Tl or Pb, HSE06 without spin–orbit coupling missed the measured gap by 0.3 eV on average, either way.", "The remaining notes are on the crystal's structure and ground state.", "Without spin–orbit coupling, the gap in r²SCAN+rVV10 of a compound of Pb, Bi or Po can be far wider than the real one, as it is in PbTe and Bi₂Te₃.", "With spin–orbit coupling a gap in r²SCAN+rVV10 is usually too narrow, so it needn't be nearer the real one than the gap without.", "r²SCAN+rVV10 can choose the wrong magnetic order, or give one to a crystal that really has none."], "caution": "Some of these results are doubtful; see the notes after them.", "values": {"refractive_index_at_long_wavelengths": 3.6, "electronic_permittivity": 13.0, "refractive_index_at_589_nm": 2.21, "refractive_index_at_589_nm_by_polarisation": {"across c": 1.64, "along c": 3.12}, "birefringence_at_long_wavelengths": 0.944, "birefringence_at_589_nm": 1.48, "abbe_number": null, "onset_of_direct_absorption_at_1_per_μm_eV": 0.79, "onset_above_band_gap_eV": 0.5, "onset_of_direct_absorption_at_10_per_μm_eV": 0.87, "direct_absorption_at_589_nm_per_μm": 21, "efficiency_of_an_ideal_solar_cell_0.5_μm_thick_by_direct_absorption_percent": 3.5}, "structure": {"cell": {"a": 4.425, "c": 10.723}, "sites": [["Pb", "1a", 0, 0, 0], ["Gd", "2d", "1/3", "2/3", 0.1612], ["I", "2d", "1/3", "2/3", 0.6595]], "relaxed_in": "r²SCAN+rVV10", "starting_structure": "a calculated one from the Alexandria database"}, "ground_state": {"method": "r²SCAN+rVV10", "program": "dft", "energy_above_hull_meV_per_atom": 0, "magnetic_order": "antiferromagnetic"}, "notes_on_the_results": {"notes": ["Spin–orbit coupling takes much of r²SCAN+rVV10's gap, so this spectrum, which lacks it, may be far from the real one.", "Every transition is moved up by 0.17 eV, which makes the least direct gap 0.79 eV, as in HSE06. The band gap in HSE06 is 0.29 eV, and without phonons nothing is absorbed between the two.", "The transition across r²SCAN+rVV10's least direct gap, at M, is allowed: its Kane energy 2|p|²/m is 1.27 eV, as a mean over polarisations (1.9 across c and 0.00 along c).", "Some polarisation reaches 1 per μm at 0.79 eV, and at 1.41 eV all of them do, a spread of 0.62 eV. By axis, it is first reached at 0.79 eV across c and 1.41 eV along c.", "Up to 8 eV, the mean ε₂, smoothed by 0.1 eV, has peaks of 14 at 1.0 eV, 7.8 at 1.8 eV, 7.6 at 4.2 eV and 8.7 at 5.9 eV.", "Light of 589 nm lies above the direct gap, so the index there is the real part of a complex one, which we haven't tested and which can change fast with the wavelength. The mean index doesn't rise from 656 nm to 486, where it is 2.33 and 2.27, so it has no Abbe number.", "Sunlight (AM1.5G) offers 69.0 mA/cm² above the band gap of 0.29 eV, of which a film 500 nm thick on a mirror, with no reflection at its front, absorbs 55.0 by direct transitions. With only the radiative loss of a perfect absorber with that gap, a film's efficiency would be 3.5%.", "In a magnet one shift for all transitions is crude, and those within an ion's own shell, which colour many such crystals, are missing. Local fields would lower the index and the absorption most for light polarised perpendicular to its layers. In our tests on four layered semiconductors, that index less the one within the layers was 0.2 to 0.6 too high, so a large birefringence may be half the real one, and a small one many times too small or of the wrong sign. With Pb, spin–orbit coupling could lower the edge by anything from almost nothing to about 1.2 eV, and no value from this spectrum is corrected for that. If p, d or f levels of Pb and I form a band edge, spin–orbit coupling mixes them, which can shrink the spread between polarisations. r²SCAN+rVV10 misplaces the f levels of Gd, so the transitions from or to them are unreliable.", "Where absorption is strong near so narrow a direct gap, a small error in that gap changes the index greatly, even at long wavelengths. So the index, the permittivity and any birefringence may be far off."]}, "run_times": {"this_property": ["HSE06 single point with band energies, 3 runs (5 atoms, 50 k-points, spin-polarised): from 31 s (bands at 7 k-points) to 41 s (bands at 2 k-points) on 16 vCPUs, summing to 1.8 min.", "PBEsol+U single point, 2 runs (5 atoms, 36 k-points, spin-polarised): 5 to 12 s each on 4 vCPUs.", "PBEsol+U search for the lowest filling of the orbitals (5 atoms, 36 k-points, spin-polarised, light settings): 18 s on 4 vCPUs (Intel Xeon 6975P-C).", "r²SCAN+rVV10 single point with independent-particle optics (5 atoms, 243 k-points, 98 bands, k·p interpolation between the k-points, spin-polarised): 2.7 min on 4 vCPUs (Intel Xeon).", "r²SCAN+rVV10 single point with independent-particle optics (5 atoms, 243 k-points, 1 k-point for the optics, 34 empty bands, spin-polarised): 3.1 min on 4 vCPUs (Intel Xeon).", "Together these used 54 vCPU-minutes."]}}